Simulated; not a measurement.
{"material": "amorphous In₇₁Ga₂₉ oxide", "nominal_atomic_percent": {"Ga": 11.6, "In": 28.4, "O": 60.0}, "how_its_cells_were_made": "The learned potential PET-MAD-S 1.6 cooled 6 melts of about 100 atoms (starting temperature 3300 to 4000 K) at 73 to 220 K/ps, with its pressure corrected to DFT's, to 45% of their starting temperature, and then to 300 K in a few ps. VASP, in r²SCAN+rVV10 without spin, then relaxed each glass's atoms and volume at 0 K. Springs kept the hot anions from pairing. So fast a quench leaves more disorder than a real glass has, and the composition may really crystallise or unmix.", "cell": "Number 4 of 6. One cell's values scatter about the glass's.", "atoms_in_the_cell": {"Ga": 11, "In": 29, "O": 60}, "structure": {"method": "A learned potential's quench, last relaxed in r²SCAN+rVV10 by our DFT code.", "cubic_cell_side_angstrom": 10.863, "positions_angstrom": {"Ga": [[5.65, 6.39, 4.21], [4.43, 2.36, 0.1], [5.31, 9.53, 3.82], [2.35, 4.97, 0.66], [0.11, 6.82, 9.21], [4.66, 3.92, 4.72], [8.11, 6.87, 10.54], [2.88, 2.57, 6.96], [8.05, 3.97, 5.01], [9.2, 6.8, 3.08], [0.24, 9.95, 10.64]], "In": [[7.32, 6.64, 7.04], [0.55, 3.45, 4.49], [8.94, 9.37, 8.24], [5.49, 7.14, 1.32], [0.64, 9.47, 3.31], [2.94, 7.78, 9.84], [3.83, 0.18, 8.91], [10.31, 6.33, 5.8], [8.61, 4.18, 8.79], [8.45, 9.42, 5.0], [7.2, 4.32, 1.57], [4.21, 8.37, 6.73], [10.37, 4.51, 1.22], [6.13, 1.47, 2.87], [1.26, 10.25, 7.05], [8.94, 1.57, 6.98], [3.22, 9.93, 1.34], [8.46, 9.6, 1.63], [0.78, 2.42, 9.09], [5.84, 3.14, 7.6], [6.32, 9.47, 9.84], [1.55, 1.93, 1.15], [3.02, 0.68, 4.29], [5.96, 0.35, 6.27], [5.02, 5.36, 9.54], [2.21, 6.6, 3.7], [9.25, 1.6, 3.22], [2.46, 5.61, 6.98], [7.57, 1.51, 10.6]], "O": [[0.65, 6.68, 7.48], [10.29, 0.01, 7.62], [6.77, 10.63, 4.26], [8.67, 3.49, 0.26], [9.15, 6.22, 1.32], [0.23, 0.95, 10.59], [1.98, 9.42, 10.65], [10.47, 8.61, 9.46], [5.38, 9.74, 7.93], [10.75, 7.51, 3.98], [0.93, 3.69, 10.8], [2.75, 9.25, 8.08], [10.46, 9.43, 1.42], [5.63, 0.62, 10.14], [3.18, 0.97, 10.82], [4.05, 5.39, 3.79], [7.48, 7.82, 8.88], [6.01, 2.62, 1.07], [9.59, 2.6, 5.12], [4.6, 8.69, 0.05], [2.08, 2.28, 5.28], [4.67, 2.16, 4.18], [1.5, 6.32, 10.25], [10.08, 2.99, 7.98], [8.98, 7.97, 6.44], [4.36, 10.11, 5.32], [6.63, 5.95, 2.66], [3.21, 3.34, 1.18], [6.62, 5.02, 8.21], [7.56, 2.33, 8.68], [4.68, 10.76, 2.57], [1.19, 5.21, 5.18], [1.89, 0.4, 2.52], [2.07, 1.13, 8.0], [9.27, 5.2, 4.04], [1.98, 3.82, 7.98], [6.0, 7.54, 5.71], [9.39, 5.93, 9.56], [5.02, 7.91, 3.2], [4.66, 3.35, 9.42], [3.89, 6.05, 0.35], [1.3, 5.34, 2.16], [6.64, 5.73, 10.85], [10.86, 2.78, 2.54], [1.58, 10.19, 5.08], [8.71, 5.07, 6.61], [2.35, 8.44, 2.65], [7.63, 3.02, 3.28], [3.96, 6.69, 8.3], [7.88, 10.54, 6.75], [4.09, 4.03, 6.48], [9.75, 10.59, 3.88], [4.5, 1.49, 7.26], [7.91, 0.72, 1.76], [6.32, 4.78, 5.1], [7.24, 8.27, 0.62], [2.94, 7.17, 5.65], [8.27, 10.4, 10.07], [7.09, 2.33, 6.06], [8.12, 8.28, 3.29]]}}, "density": {"method": "The volume that VASP's r²SCAN+rVV10 gave after the learned potential's quench.", "known_error": "It was 4% from the measured density (root mean square) in 45 oxide glasses and dense films.", "g_per_cm3": 6.55}, "thermal_conductivity": {"method": "Calculated by the harmonic theory of Allen and Feldman, in r²SCAN+rVV10 without spin, by our plane-wave PAW DFT code. That relaxed the cell's atoms again at its volume, to 0.003 eV/Å, and found its force constants by perturbation theory, at 500 eV and Γ. They were interpolated to 4×4×4 wavevectors, with the long-ranged forces of the Born charges. A mode's diffusivity sums its couplings to the others by the heat flux, and we gave that sum's delta function a Gaussian's standard deviation of 1 meV, which is four spacings of the lower half of the modes. The modes have Bose–Einstein statistics, and the structure is frozen at every temperature. Anharmonicity, the long free paths of sound waves, any electrons' heat and a film's interfaces are left out.", "known_error": "It usually reads low, and it failed its check on films. For about 55 bulk oxide glasses at room temperature, it gave a median 0.8 of the measured value, and 0.65 to 1.1 for eight in ten. About a quarter of those were measured as diffusivities, which we multiplied by our own heat capacities. For 19 oxide and nitride films the median was 0.8 too, but that range was 0.5 to 1.6, and it predicted the changes between one laboratory's films no better than assuming none. In–Zn and In–Ga–Zn oxides read 0.45 to 0.75, and no oxide of Hf or Zr could be checked. Other temperatures are nearly unchecked, and the cold values can be much lower still, as Si₃N₄'s was at 100 K.", "at_300_k_w_per_m_k": 0.849, "along_x_y_and_z_at_300_k_w_per_m_k": [0.83, 0.892, 0.824], "by_temperature_w_per_m_k": {"100 K": 0.477, "150 K": 0.626, "200 K": 0.729, "250 K": 0.8, "300 K": 0.849, "400 K": 0.907, "500 K": 0.939, "600 K": 0.958}}, "dielectric_response": {"method": "Perturbation theory in r²SCAN+rVV10 by our DFT code, on a shifted 2×2×2 mesh, with the ions' part from the harmonic modes at Γ. One soft mode can dominate that part in a cell.", "known_error": "These weren't themselves checked against measurements. In 356 oxide cells both constants were a median 2% above those of a method in VASP, whose static constant erred by about 25% against measured oxides. That one was 1.6 to 1.8 times too high for five of nine films with much La or Zr, and only 0.4 to 0.6 of the four highest measured constants, those of Nb₂O₅, SrTa₂O₆, LaLuO₃ and a bismuth borate.", "electronic_dielectric_constant": 4.28, "static_dielectric_constant": 20.3, "mean_born_charges_e": {"Ga": 2.98, "In": 3.26, "O": -2.12}}, "notes_on_the_results": {"remarks": ["1 of the 6 melts showed Bragg peaks at first, and ended amorphous only when cooled again, faster."]}, "run_times": ["r²SCAN+rVV10 relaxation, perturbation theory with a field and Allen–Feldman sums in our DFT code (100 atoms): 663 s on 16 vCPUs (AMD EPYC)."]}